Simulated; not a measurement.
{"material": "β-Ga₂O₃/β-Al₁.₂₅In₀.₂₅Ga₀.₅O₃ on β-Ga₂O₃(−201)", "family": "junctions of β-Ga₂O₃'s alloys", "design": {"substrate": "beta-Ga2O3", "face": "-201", "first": "beta-Ga2O3", "second": "beta-Al1.25In0.25Ga0.5O3"}, "junction": "β-Ga₂O₃/β-Al₁.₂₅In₀.₂₅Ga₀.₅O₃ on β-Ga₂O₃(−201)", "structure": "β-gallia", "substrate": "β-Ga₂O₃", "face": "(−201)", "method": {"program": "dft", "version": "0.2.0 for most permittivities and relaxations of superlattices", "settings": "PAW at 520 eV. Each layer is relaxed in r²SCAN as a strained bulk crystal. Its band edges are those of a dielectric-dependent hybrid, which is PBE0 with its share of exact exchange set once to the inverse of the layer's electronic permittivity in r²SCAN. r²SCAN adds the shifts from a finer k-mesh and from spin–orbit coupling. The potentials at the atoms of an r²SCAN superlattice line up the two layers, whose middles are held while the interfaces relax, and the barriers are the mean of its two interfaces'."}, "check_against_measurements": {"summary": "The barrier for electrons was compared with 10 measured junctions of β-(Al,Ga)₂O₃ on β-Ga₂O₃ (Bhuiyan et al., 2020, 2021 and 2023; Wakabayashi et al., 2018), each a valence offset from photoemission plus measured gaps, with up to 52% Al, which was rounded to eighths. Its mean error was 0.07 eV in a value and 0.12 eV in a change between two junctions, but nine of the ten come from one laboratory and are uncertain by 0.15 to 0.2 eV, and four are on (100), which isn't offered here since its calculated value depends by up to 0.2 eV on where the alloy's cell is cut. The barrier for holes, on which the type of alignment rests, failed its check, and the face's effect, alloys with In or more Al, other substrates and the gaps are unchecked.", "properties": {"barrier for electrons": {"bar": "met", "least_change_taken_as_resolved": "0.2 eV"}}, "failed": {"barrier for holes": "an error in a change of 0.133 eV, against a bar of 0.06 and 0.125 for predicting no change"}}, "warnings": "An alloy is one small ordered cell, the interfaces are undoped, and the atoms don't vibrate. Whether a layer could be grown, or would relax its strain, separate or take another structure, is untested.", "definitions": "The barrier for electrons is the second layer's conduction edge less the first's, and that for holes is the first's valence edge less the second's. Of the four methods, the last is the result, and the only one that the check against measurements speaks of. The substrate only sets the lattice in the plane. Strain is positive under tension, against a lattice that in an alloy is interpolated linearly between calculated ones.", "barriers_from_the_first_layer_into_the_second_eV": {"r²SCAN": {"electrons": 0.729, "holes": -0.158}, "HSE06": {"electrons": 0.644, "holes": -0.129}, "dielectric-dependent hybrid": {"electrons": 0.777, "holes": 0.131}, "that hybrid with spin–orbit coupling": {"electrons": 0.778, "holes": 0.13}}, "calculated_alignment": "straddling (type I)", "layers": [{"material": "β-Ga₂O₃", "is_an_ordered_model_of_an_alloy": false, "strains_along_the_cell_vectors_in_the_plane_percent": [0.0, 0.0], "principal_strains_in_the_plane_percent": [0.0, 0.0], "strain_along_the_growth_percent": -0.01, "mean_bonds_A": {"Ga–O": 1.998, "Ga–O in tetrahedra": 1.844}, "electronic_permittivity_r2scan": 3.77, "share_of_exact_exchange": 0.265, "orbitals_of_the_edges_r2scan": {"valence": {"O 2p": 0.986, "Ga 4p": 0.005, "Ga 3d": 0.007}, "conduction": {"O 2s": 0.318, "O 2p": 0.009, "Ga 4s": 0.66, "Ga 4p": 0.012}}, "gap_eV": {"r²SCAN": 3.023, "HSE06": 4.173, "dielectric-dependent hybrid": 5.05, "that hybrid with spin–orbit coupling": 5.05}, "structure_before_relaxing_A": {"symbols": ["O", "O", "O", "O", "O", "O", "O", "O", "O", "O", "O", "O", "Ga", "Ga", "Ga", "Ga", "Ga", "Ga", "Ga", "Ga"], "cell": [[14.736743, 0.0, 0.0], [0.0, 3.039, 0.0], [3.426622, 0.0, 4.690708]], "positions": [[3.293034, 0.0, 1.017884], [10.661405, 1.5195, 1.017884], [13.059038, 0.0, 1.031956], [5.690666, 1.5195, 1.031956], [8.21748, 0.0, 1.243038], [15.585851, 1.5195, 1.243038], [9.945886, 0.0, 3.44767], [2.577514, 1.5195, 3.44767], [5.104328, 0.0, 3.658752], [12.4727, 1.5195, 3.658752], [14.870332, 0.0, 3.672824], [7.50196, 1.5195, 3.672824], [5.031053, 0.0, 0.028144], [12.399424, 1.5195, 0.028144], [13.132313, 0.0, 4.662564], [5.763942, 1.5195, 4.662564], [14.729686, 0.0, 1.805923], [7.361314, 1.5195, 1.805923], [3.43368, 0.0, 2.884785], [10.802051, 1.5195, 2.884785]]}, "structure_after_relaxing_A": {"symbols": ["O", "O", "O", "O", "O", "O", "O", "O", "O", "O", "O", "O", "Ga", "Ga", "Ga", "Ga", "Ga", "Ga", "Ga", "Ga"], "cell": [[14.736743, 0.0, 0.0], [0.0, 3.039, 0.0], [3.426225, 0.0, 4.690446]], "positions": [[3.297421, 0.0, 1.017088], [10.665793, 1.5195, 1.017088], [13.067988, 0.0, 1.028597], [5.699616, 1.5195, 1.028597], [8.21696, 0.0, 1.236685], [15.585331, 1.5195, 1.236685], [9.946008, 0.0, 3.453761], [2.577637, 1.5195, 3.453761], [5.09498, 0.0, 3.661849], [12.463352, 1.5195, 3.661849], [14.865547, 0.0, 3.673358], [7.497175, 1.5195, 3.673358], [5.039426, 0.0, 0.014017], [12.407798, 1.5195, 0.014017], [13.123541, 0.0, 4.676429], [5.75517, 1.5195, 4.676429], [14.726074, 0.0, 1.811683], [7.357702, 1.5195, 1.811683], [3.436894, 0.0, 2.878763], [10.805266, 1.5195, 2.878763]]}}, {"material": "β-Al₁.₂₅In₀.₂₅Ga₀.₅O₃", "is_an_ordered_model_of_an_alloy": true, "strains_along_the_cell_vectors_in_the_plane_percent": [0.58, 1.13], "principal_strains_in_the_plane_percent": [0.58, 1.13], "strain_along_the_growth_percent": -0.6, "mean_bonds_A": {"In–O": 2.133, "Al–O": 1.959, "Al–O in tetrahedra": 1.786, "Ga–O in tetrahedra": 1.841}, "electronic_permittivity_r2scan": 3.32, "share_of_exact_exchange": 0.302, "orbitals_of_the_edges_r2scan": {"valence": {"O 2p": 0.978, "Al 3p": 0.013}, "conduction": {"O 2s": 0.278, "O 2p": 0.112, "In 5s": 0.177, "In 5p": 0.006, "Al 3s": 0.158, "Al 3p": 0.015, "Ga 4s": 0.25}}, "gap_eV": {"r²SCAN": 3.594, "HSE06": 4.688, "dielectric-dependent hybrid": 5.958, "that hybrid with spin–orbit coupling": 5.958}, "structure_before_relaxing_A": {"symbols": ["O", "O", "O", "O", "O", "O", "O", "O", "O", "O", "O", "O", "In", "Al", "Al", "Al", "Al", "Ga", "Al", "Ga"], "cell": [[14.736743, 0.0, 0.0], [0.0, 3.039, 0.0], [3.374731, 0.0, 4.610527]], "positions": [[3.281773, 0.0, 1.000484], [10.650145, 1.5195, 1.000484], [13.047622, 0.0, 1.014316], [5.67925, 1.5195, 1.014316], [8.203728, 0.0, 1.22179], [15.5721, 1.5195, 1.22179], [9.907746, 0.0, 3.388737], [2.539374, 1.5195, 3.388737], [5.063853, 0.0, 3.596211], [12.432225, 1.5195, 3.596211], [14.829701, 0.0, 3.610043], [7.461329, 1.5195, 3.610043], [5.030741, 0.0, 0.027663], [12.399113, 1.5195, 0.027663], [13.080733, 0.0, 4.582864], [5.712362, 1.5195, 4.582864], [14.709708, 0.0, 1.775053], [7.341336, 1.5195, 1.775053], [3.401766, 0.0, 2.835474], [10.770138, 1.5195, 2.835474]]}, "structure_after_relaxing_A": {"symbols": ["O", "O", "O", "O", "O", "O", "O", "O", "O", "O", "O", "O", "In", "Al", "Al", "Al", "Al", "Ga", "Al", "Ga"], "cell": [[14.736743, 0.0, 0.0], [0.0, 3.039, 0.0], [3.447708, 0.0, 4.60645]], "positions": [[3.0753, 0.0, 1.084934], [10.786564, 1.5195, 0.924691], [13.107304, 0.0, 0.940827], [5.779257, 1.5195, 1.164332], [8.39923, 0.0, 1.19437], [15.461669, 1.5195, 1.250026], [10.146071, 0.0, 3.333217], [2.551399, 1.5195, 3.383127], [4.890428, 0.0, 3.708285], [12.624684, 1.5195, 3.63986], [14.911138, 0.0, 3.560361], [7.292937, 1.5195, 3.579047], [4.986495, 0.0, 0.007771], [12.436574, 1.5195, -0.031652], [13.289766, 0.0, 4.57305], [5.584055, 1.5195, 4.620743], [14.695327, 0.0, 1.755765], [7.491988, 1.5195, 1.723781], [3.319764, 0.0, 2.875812], [11.014566, 1.5195, 2.776159]]}}], "superlattice": {"thicknesses_A": {"β-Al₁.₂₅In₀.₂₅Ga₀.₅O₃": 13.8, "β-Ga₂O₃": 14.1}, "atoms_held": [1, 4, 7, 10, 13, 16, 19, 22, 25, 28, 31, 34, 37, 40, 43, 46, 49, 52, 55, 58, 61, 64, 67, 70, 73, 76, 79, 82, 85, 88, 91, 94, 97, 100, 103, 106, 109, 112, 115, 118], "structure_before_relaxing_A": {"symbols": ["O", "O", "O", "O", "O", "O", "O", "O", "O", "O", "O", "O", "O", "O", "O", "O", "O", "O", "O", "O", "O", "O", "O", "O", "O", "O", "O", "O", "O", "O", "O", "O", "O", "O", "O", "O", "In", "In", "In", "Al", "Al", "Al", "Al", "Al", "Al", "Al", "Al", "Al", "Al", "Al", "Al", "Ga", "Ga", "Ga", "Al", "Al", "Al", "Ga", "Ga", "Ga", "O", "O", "O", "O", "O", "O", "O", "O", "O", "O", "O", "O", "O", "O", "O", "O", "O", "O", "O", "O", "O", "O", "O", "O", "O", "O", "O", "O", "O", "O", "O", "O", "O", "O", "O", "O", "Ga", "Ga", "Ga", "Ga", "Ga", "Ga", "Ga", "Ga", "Ga", "Ga", "Ga", "Ga", "Ga", "Ga", "Ga", "Ga", "Ga", "Ga", "Ga", "Ga", "Ga", "Ga", "Ga", "Ga"], "cell": [[14.736743, 0.0, 0.0], [0.0, 3.039, 0.0], [5.885056, 0.0, 27.890688]], "positions": [[3.0753, 0.0, 1.084934], [6.523008, 0.0, 5.691384], [9.970716, 0.0, 10.297834], [10.786564, 1.5195, 0.924691], [14.234272, 1.5195, 5.531141], [2.945237, 1.5195, 10.137591], [13.107304, 0.0, 0.940827], [1.818269, 0.0, 5.547277], [5.265977, 0.0, 10.153727], [5.779257, 1.5195, 1.164332], [9.226965, 1.5195, 5.770782], [12.674673, 1.5195, 10.377232], [8.39923, 0.0, 1.19437], [11.846938, 0.0, 5.80082], [15.294646, 0.0, 10.40727], [0.724926, 1.5195, 1.250026], [4.172634, 1.5195, 5.856476], [7.620342, 1.5195, 10.462926], [10.146071, 0.0, 3.333217], [13.593779, 0.0, 7.939667], [17.041487, 0.0, 12.546117], [2.551399, 1.5195, 3.383127], [5.999107, 1.5195, 7.989577], [9.446815, 1.5195, 12.596027], [4.890428, 0.0, 3.708285], [8.338136, 0.0, 8.314735], [11.785844, 0.0, 12.921185], [12.624684, 1.5195, 3.63986], [16.072392, 1.5195, 8.24631], [4.783357, 1.5195, 12.85276], [14.911138, 0.0, 3.560361], [3.622103, 0.0, 8.166811], [7.069811, 0.0, 12.773261], [7.292937, 1.5195, 3.579047], [10.740645, 1.5195, 8.185497], [14.188353, 1.5195, 12.791947], [4.986495, 0.0, 0.007771], [8.434203, 0.0, 4.614221], [11.881911, 0.0, 9.220671], [18.32163, 1.5195, 27.859036], [1.147539, 1.5195, 4.574798], [4.595247, 1.5195, 9.181248], [13.289766, 0.0, 4.57305], [2.000731, 0.0, 9.1795], [5.448439, 0.0, 13.78595], [5.584055, 1.5195, 4.620743], [9.031763, 1.5195, 9.227193], [12.479471, 1.5195, 13.833643], [14.695327, 0.0, 1.755765], [3.406292, 0.0, 6.362215], [6.854, 0.0, 10.968665], [7.491988, 1.5195, 1.723781], [10.939696, 1.5195, 6.330231], [14.387404, 1.5195, 10.936681], [3.319764, 0.0, 2.875812], [6.767472, 0.0, 7.482262], [10.21518, 0.0, 12.088712], [11.014566, 1.5195, 2.776159], [14.462274, 1.5195, 7.382609], [3.173239, 1.5195, 11.989059], [13.640545, 0.0, 14.836438], [17.06677, 0.0, 19.526884], [5.756252, 0.0, 24.21733], [6.272174, 1.5195, 14.836438], [9.698399, 1.5195, 19.526884], [13.124624, 1.5195, 24.21733], [8.674369, 0.0, 14.847947], [12.100594, 0.0, 19.538393], [15.526819, 0.0, 24.228839], [16.04274, 1.5195, 14.847947], [4.732222, 1.5195, 19.538393], [8.158447, 1.5195, 24.228839], [3.823341, 0.0, 15.056035], [7.249566, 0.0, 19.746481], [10.675791, 0.0, 24.436927], [11.191712, 1.5195, 15.056035], [14.617937, 1.5195, 19.746481], [18.044162, 1.5195, 24.436927], [5.552389, 0.0, 17.273111], [8.978614, 0.0, 21.963557], [12.404839, 0.0, 26.654003], [12.920761, 1.5195, 17.273111], [16.346986, 1.5195, 21.963557], [19.773211, 1.5195, 26.654003], [15.438104, 0.0, 17.481199], [18.864329, 0.0, 22.171645], [7.553811, 0.0, 26.862091], [8.069733, 1.5195, 17.481199], [11.495958, 1.5195, 22.171645], [14.922183, 1.5195, 26.862091], [10.471928, 0.0, 17.492708], [13.898153, 0.0, 22.183154], [17.324378, 0.0, 26.8736], [17.840299, 1.5195, 17.492708], [6.529781, 1.5195, 22.183154], [9.956006, 1.5195, 26.8736], [15.38255, 0.0, 13.833367], [4.072032, 0.0, 18.523813], [7.498257, 0.0, 23.214259], [8.014179, 1.5195, 13.833367], [11.440404, 1.5195, 18.523813], [14.866629, 1.5195, 23.214259], [8.729922, 0.0, 18.495779], [12.156147, 0.0, 23.186225], [15.582372, 0.0, 27.876671], [16.098294, 1.5195, 18.495779], [19.524519, 1.5195, 23.186225], [8.214001, 1.5195, 27.876671], [10.332455, 0.0, 15.631033], [13.75868, 0.0, 20.321479], [17.184905, 0.0, 25.011925], [17.700826, 1.5195, 15.631033], [6.390308, 1.5195, 20.321479], [9.816533, 1.5195, 25.011925], [13.780018, 0.0, 16.698113], [17.206243, 0.0, 21.388559], [5.895725, 0.0, 26.079005], [6.411647, 1.5195, 16.698113], [9.837872, 1.5195, 21.388559], [13.264097, 1.5195, 26.079005]]}, "structure_after_relaxing_A": {"symbols": ["O", "O", "O", "O", "O", "O", "O", "O", "O", "O", "O", "O", "O", "O", "O", "O", "O", "O", "O", "O", "O", "O", "O", "O", "O", "O", "O", "O", "O", "O", "O", "O", "O", "O", "O", "O", "In", "In", "In", "Al", "Al", "Al", "Al", "Al", "Al", "Al", "Al", "Al", "Al", "Al", "Al", "Ga", "Ga", "Ga", "Al", "Al", "Al", "Ga", "Ga", "Ga", "O", "O", "O", "O", "O", "O", "O", "O", "O", "O", "O", "O", "O", "O", "O", "O", "O", "O", "O", "O", "O", "O", "O", "O", "O", "O", "O", "O", "O", "O", "O", "O", "O", "O", "O", "O", "Ga", "Ga", "Ga", "Ga", "Ga", "Ga", "Ga", "Ga", "Ga", "Ga", "Ga", "Ga", "Ga", "Ga", "Ga", "Ga", "Ga", "Ga", "Ga", "Ga", "Ga", "Ga", "Ga", "Ga"], "cell": [[14.736743, 0.0, 0.0], [0.0, 3.039, 0.0], [5.885056, 0.0, 27.890688]], "positions": [[3.139856, 0.0, 1.11743], [6.523008, 0.0, 5.691384], [9.985628, 0.0, 10.301743], [10.820001, 1.5195, 0.950271], [14.234272, 1.5195, 5.531141], [2.934302, 1.5195, 10.17358], [13.115948, 0.0, 0.956026], [1.818269, 0.0, 5.547277], [5.273518, 0.0, 10.141237], [5.744107, 1.5195, 1.158603], [9.226965, 1.5195, 5.770782], [12.709841, 1.5195, 10.398504], [8.335909, 0.0, 1.233936], [11.846938, 0.0, 5.80082], [15.294709, 0.0, 10.383261], [0.693652, 1.5195, 1.275425], [4.172634, 1.5195, 5.856476], [7.629642, 1.5195, 10.485186], [10.143302, 0.0, 3.33782], [13.593779, 0.0, 7.939667], [16.854978, 0.0, 12.6108], [2.55715, 1.5195, 3.385914], [5.999107, 1.5195, 7.989577], [9.506046, 1.5195, 12.608295], [4.906805, 0.0, 3.725094], [8.338136, 0.0, 8.314735], [11.880098, 0.0, 12.877692], [12.634791, 1.5195, 3.643615], [16.072392, 1.5195, 8.24631], [4.646441, 1.5195, 12.875081], [14.916059, 0.0, 3.576294], [3.622103, 0.0, 8.166811], [6.952913, 0.0, 12.78282], [7.2811, 1.5195, 3.5999], [10.740645, 1.5195, 8.185497], [14.349651, 1.5195, 12.844734], [5.013064, 0.0, -0.037867], [8.434203, 0.0, 4.614221], [11.901395, 0.0, 9.239829], [18.349854, 1.5195, 27.876113], [1.147539, 1.5195, 4.574798], [4.594698, 1.5195, 9.202714], [13.293254, 0.0, 4.58971], [2.000731, 0.0, 9.1795], [5.31266, 0.0, 13.809755], [5.593265, 1.5195, 4.643687], [9.031763, 1.5195, 9.227193], [12.609235, 1.5195, 13.773328], [14.67837, 0.0, 1.787014], [3.406292, 0.0, 6.362215], [6.843325, 0.0, 10.970279], [7.437698, 1.5195, 1.7523], [10.939696, 1.5195, 6.330231], [14.429872, 1.5195, 10.980189], [3.343847, 0.0, 2.905734], [6.767472, 0.0, 7.482262], [10.274507, 0.0, 12.090731], [11.018423, 1.5195, 2.797919], [14.462274, 1.5195, 7.382609], [3.009995, 1.5195, 12.053585], [13.572627, 0.0, 14.803401], [17.06677, 0.0, 19.526884], [5.743172, 0.0, 24.215747], [6.23562, 1.5195, 14.811493], [9.698399, 1.5195, 19.526884], [13.137691, 1.5195, 24.179084], [8.664132, 0.0, 14.82873], [12.100594, 0.0, 19.538393], [15.514888, 0.0, 24.244594], [16.045612, 1.5195, 14.864223], [4.732222, 1.5195, 19.538393], [8.128062, 1.5195, 24.207149], [3.872907, 0.0, 15.021718], [7.249566, 0.0, 19.746481], [10.683503, 0.0, 24.456467], [11.221606, 1.5195, 15.04393], [14.617937, 1.5195, 19.746481], [18.029404, 1.5195, 24.412815], [5.552414, 0.0, 17.268024], [8.978614, 0.0, 21.963557], [12.592447, 0.0, 26.587879], [12.917091, 1.5195, 17.273939], [16.346986, 1.5195, 21.963557], [19.717558, 1.5195, 26.644534], [15.415646, 0.0, 17.472515], [18.864329, 0.0, 22.171645], [7.451518, 0.0, 26.923848], [8.058314, 1.5195, 17.475792], [11.495958, 1.5195, 22.171645], [15.057801, 1.5195, 26.845064], [10.465366, 0.0, 17.478204], [13.898153, 0.0, 22.183154], [17.432709, 0.0, 26.86597], [17.840281, 1.5195, 17.475715], [6.529781, 1.5195, 22.183154], [9.785904, 1.5195, 26.811397], [15.345237, 0.0, 13.867153], [4.072032, 0.0, 18.523813], [7.478074, 0.0, 23.192638], [7.983912, 1.5195, 13.813337], [11.440404, 1.5195, 18.523813], [14.870948, 1.5195, 23.190609], [8.727896, 0.0, 18.47951], [12.156147, 0.0, 23.186225], [15.708168, 0.0, 27.859594], [16.087529, 1.5195, 18.472727], [19.524519, 1.5195, 23.186225], [8.079576, 1.5195, 27.94585], [10.343287, 0.0, 15.602651], [13.75868, 0.0, 20.321479], [17.188686, 0.0, 25.01472], [17.735713, 1.5195, 15.60239], [6.390308, 1.5195, 20.321479], [9.780383, 1.5195, 24.958068], [13.756345, 0.0, 16.667604], [17.206243, 0.0, 21.388559], [5.837102, 0.0, 26.076579], [6.404689, 1.5195, 16.676594], [9.837872, 1.5195, 21.388559], [13.431864, 1.5195, 26.008622]]}}, "run_times": ["r²SCAN relaxation of a strained layer in the DFT code, 2 runs (20 atoms): 19 to 44 s each on 16 vCPUs (AMD EPYC).", "r²SCAN bands and permittivity of a strained layer in the DFT code, 2 runs (20 atoms): 147 to 196 s each on 16 vCPUs (AMD EPYC).", "r²SCAN, HSE06, dielectric-dependent hybrid and spin–orbit levels of a strained layer in the DFT code, 2 runs (20 atoms): 56 s each on 16 vCPUs (Intel Xeon).", "r²SCAN relaxation of the superlattice (120 atoms): 629 s on 16 vCPUs (Intel Xeon)."]}